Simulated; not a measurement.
{"material": "amorphous SiO₂/largely crystalline HfO₂ with an oxide layer of 50% Mg and 50% U", "family": "dipole layers between amorphous silica and largely crystalline hafnia", "design": {"dopant": "U", "codopant": "Mg", "share": 50}, "added_cations_1e14_per_cm2": {"Mg": 3.63, "U": 3.63}, "method": "Learned potentials made this structure. NEP89 quenched the two films, and PET-MAD relaxed them, and then, with every mass set to 25 u, melted the middle of the stack at 5000 K, held it at 3200 K for 4.5 ps, cooled it to 1400 K in 9 ps and then to 100 K, and relaxed it. r²SCAN at 500 eV (PAW, Γ point, dipole correction) then relaxed it for up to 12 steps, towards 0.12 eV/Å. Atoms tagged 0 stayed where the potentials put them, and those tagged 2 moved as one body. The undoped stacks' and crystalline oxides' values were calculated beforehand in the DFT code, with the same PAW files. A threshold shift is the vacuum step of a blank, which is the same stack with a layer of HfO₂, less this stack's.", "check_against_measurements": "This method missed its check: for six elements, differences between mean shifts were 0.32 V off, where 0.25 was allowed and predicting no change gives 0.44. That supports a large change's direction, and not its size. The other quantities are unchecked. No measured shift was compared for U.", "limits": "There is no silicon channel, gate metal or fixed charge, and the layer was put at the interface by hand. The potentials have no explicit long-range electrostatics. PET-MAD's energies favour large dipoles more than r²SCAN's do, so it probably exaggerates differences between layers. The slab's free faces can set its gap. The melt's height is fixed by an assumed volume for each oxide, which the added thickness mostly repeats.", "note": "This is one small glass. Its step scatters from glass to glass by 0.6 to 1.2 V, depending on the layer, so only the mean of many is a prediction. A state's shares are as the DFT code divides it among the atoms, and another division would give other shares.", "zero_of_the_shifts": "The blank only adds HfO₂ to HfO₂, which should shift nothing, yet its vacuum step lies 0.26 ± 0.05 V from that of the stack with no layer, for an unknown cause. So the zero of these shifts is unsure by about that much, and those from the blank were mostly more negative than the measured ones.", "threshold_shift_of_all_cells_V": {"mean": -0.366, "standard_error": 0.068, "cells": 126, "mean_from_the_stack_with_no_layer": -0.092}, "r2SCAN": {"vacuum_step_hafnia_less_silica_eV": -1.394, "slab_gap_eV": 1.638, "highest_filled_state_shares": {"O": 0.89, "Si": 0.03, "Hf": 0.01, "U": 0.06, "Mg": 0.01}, "lowest_empty_state_shares": {"O": 0.1, "Si": 0.0, "Hf": 0.0, "U": 0.89, "Mg": 0.0}, "threshold_shift_V": -0.214, "largest_force_left_eV_per_angstrom": 0.18, "dopants": {"Mg": {"effective_coordination_number": 4.72, "oxygen_bond_angstrom": 2.093, "share_of_its_oxygens_on_Si": 0.35, "share_of_its_oxygens_on_Hf": 0.47}, "U": {"effective_coordination_number": 5.36, "oxygen_bond_angstrom": 2.064, "share_of_its_oxygens_on_Si": 0.0, "share_of_its_oxygens_on_Hf": 0.7}}, "Si_O_Si_bridges": 45, "oxygens_on_one_Si": 6, "O_O_bonds": 0}, "structure_from_the_learned_potentials": {"cell_angstrom": [10.5, 10.5, 29.0], "elements": "O O O Si O Si O Si O O O Si Si O Si O Si O O Si O O O Si Si O O O Si Si O Si O Si O Si O Si O Si O O Si O Si O O O O Si O O O O O O O O O O Si O Si O Si O O O O O Si O Hf Hf O Hf O O O O O O Hf O Hf Hf O Hf O Hf O O O O O Hf Hf Hf O O Hf O Hf O O O O Hf Hf O O O Hf O O O Hf O O Hf O O O Hf O O O O O O Hf O Hf O O O Hf O O Hf O O Hf O O U O U Mg Mg O U O U O O O O O Mg O O O O O Mg O O", "tags": "111010011010001111101001000000111001010101100100101101010011110010001110222112122122121111221112111212121121212122121122212221212111212212121221111111111111111111111111", "positions_angstrom": [[4.785, 6.289, 13.981], [9.101, 7.824, 15.459], [4.685, 0.015, 9.683], [3.048, 6.274, 8.395], [5.388, 5.528, 9.866], [3.704, 4.766, 5.929], [3.866, 1.414, 7.44], [3.479, 9.985, 10.606], [0.789, 7.779, 11.06], [5.513, 8.206, 5.315], [6.296, 4.814, 12.313], [8.765, 9.824, 6.248], [5.03, 0.634, 8.257], [2.208, 0.648, 5.491], [2.303, 7.256, 11.235], [6.631, 9.98, 11.672], [5.616, 7.002, 9.005], [8.727, 8.298, 11.385], [8.422, 1.545, 9.78], [8.962, 6.721, 6.439], [7.396, 5.584, 14.349], [8.94, 5.704, 7.718], [10.147, 10.12, 5.403], [3.371, 5.632, 13.476], [7.987, 1.631, 8.234], [7.657, 6.452, 5.468], [0.04, 3.918, 8.876], [5.44, 9.821, 7.365], [5.764, 9.775, 5.758], [8.961, 4.293, 8.515], [3.447, 8.477, 11.23], [7.107, 8.512, 11.379], [0.653, 1.494, 8.874], [3.611, 1.467, 5.84], [2.461, 5.691, 5.326], [6.263, 6.169, 13.343], [8.666, 0.412, 7.437], [8.616, 2.746, 10.832], [1.766, 6.825, 7.573], [0.837, 10.405, 8.971], [6.324, 6.992, 7.512], [8.236, 4.144, 9.991], [3.233, 2.388, 11.571], [6.371, 1.542, 8.307], [6.106, 6.777, 5.907], [7.735, 2.506, 12.147], [8.414, 3.063, 7.585], [5.112, 5.533, 5.504], [2.182, 10.01, 9.702], [1.471, 6.856, 5.964], [6.487, 7.938, 9.956], [10.15, 9.8, 9.866], [4.819, 0.511, 5.163], [4.23, 0.935, 19.43], [8.879, 8.308, 6.844], [3.775, 4.95, 12.042], [3.632, 4.993, 7.55], [3.628, 3.132, 5.517], [2.54, 6.177, 9.988], [10.23, 2.735, 11.149], [10.191, 8.97, 11.271], [6.603, 7.47, 12.528], [1.202, 9.896, 5.91], [1.726, 8.403, 5.43], [5.088, 4.567, 11.187], [1.096, 9.805, 7.514], [4.09, 7.516, 8.593], [7.354, 10.024, 5.431], [0.106, 9.805, 12.61], [2.237, 2.902, 10.355], [0.719, 2.796, 9.828], [10.402, 6.494, 5.697], [4.212, 9.469, 23.403], [9.468, 9.464, 23.415], [5.358, 0.716, 23.837], [3.106, 9.814, 19.769], [1.681, 4.248, 20.145], [0.432, 2.464, 22.019], [5.96, 10.16, 16.66], [5.684, 5.968, 22.018], [5.354, 4.218, 23.832], [7.128, 5.743, 17.957], [4.208, 5.965, 23.402], [8.214, 2.464, 21.832], [5.843, 1.65, 16.463], [1.549, 0.716, 22.301], [2.2, 2.984, 17.929], [0.491, 7.717, 18.22], [9.708, 7.578, 19.901], [5.66, 4.4, 18.371], [0.435, 9.466, 22.02], [8.21, 5.967, 21.831], [2.551, 2.565, 13.0], [7.707, 9.998, 14.355], [4.219, 4.083, 19.77], [1.544, 7.714, 22.297], [2.739, 3.116, 15.921], [2.991, 2.424, 19.699], [7.131, 7.647, 20.264], [2.918, 0.72, 23.776], [8.411, 9.21, 19.693], [0.111, 7.71, 23.83], [3.02, 5.871, 19.652], [5.354, 7.716, 23.834], [4.508, 6.158, 18.337], [7.743, 0.662, 20.027], [8.172, 0.716, 23.794], [7.656, 3.553, 13.99], [4.209, 2.465, 23.405], [4.674, 8.734, 19.06], [2.957, 5.962, 21.814], [6.702, 2.589, 18.171], [1.546, 4.214, 22.298], [2.963, 9.477, 21.815], [2.18, 9.751, 14.214], [5.689, 9.469, 22.023], [8.189, 2.577, 19.566], [2.097, 9.942, 18.031], [2.915, 4.217, 23.771], [9.466, 2.461, 23.415], [0.429, 5.963, 22.015], [9.475, 4.29, 19.773], [8.169, 7.716, 23.788], [6.8, 4.216, 22.314], [0.111, 4.213, 23.833], [1.071, 8.283, 16.289], [2.962, 2.464, 21.814], [9.778, 2.435, 18.143], [2.915, 7.718, 23.766], [1.748, 0.808, 20.251], [8.347, 6.012, 19.616], [6.97, 4.246, 20.144], [9.464, 5.962, 23.414], [6.471, 7.542, 15.931], [8.168, 4.215, 23.788], [8.218, 9.474, 21.832], [0.464, 4.307, 18.35], [0.116, 0.713, 23.835], [2.023, 7.808, 19.948], [6.804, 0.717, 22.318], [9.724, 6.068, 17.834], [5.688, 2.466, 22.024], [6.799, 7.717, 22.315], [9.748, 9.402, 18.122], [1.419, 1.632, 15.347], [9.835, 2.236, 16.009], [6.358, 2.169, 14.524], [8.277, 9.55, 16.13], [7.009, 0.74, 13.0], [0.155, 8.78, 14.404], [9.393, 2.419, 14.082], [5.453, 8.07, 17.407], [7.431, 8.656, 18.036], [2.324, 9.994, 16.087], [0.604, 3.88, 16.285], [4.731, 2.962, 11.039], [8.376, 3.831, 15.89], [10.141, 10.434, 15.58], [2.321, 6.714, 12.808], [8.239, 6.003, 16.223], [3.818, 1.238, 16.043], [3.752, 8.463, 16.354], [1.714, 5.944, 18.166], [3.296, 0.701, 11.675], [8.041, 1.15, 16.476], [1.459, 0.911, 13.263], [2.852, 4.72, 14.686], [4.729, 3.501, 16.767]]}, "structure_after_r2SCAN": {"cell_angstrom": [10.5, 10.5, 29.0], "elements": "O O O Si O Si O Si O O O Si Si O Si O Si O O Si O O O Si Si O O O Si Si O Si O Si O Si O Si O Si O O Si O Si O O O O Si O O O O O O O O O O Si O Si O Si O O O O O Si O Hf Hf O Hf O O O O O O Hf O Hf Hf O Hf O Hf O O O O O Hf Hf Hf O O Hf O Hf O O O O Hf Hf O O O Hf O O O Hf O O Hf O O O Hf O O O O O O Hf O Hf O O O Hf O O Hf O O Hf O O U O U Mg Mg O U O U O O O O O Mg O O O O O Mg O O", "tags": "111010011010001111101001000000111001010101100100101101010011110010001110222112122122121111221112111212121121212122121122212221212111212212121221111111111111111111111111", "positions_angstrom": [[4.788, 6.608, 13.99], [9.224, 8.341, 15.028], [4.576, -0.019, 9.61], [3.048, 6.274, 8.395], [5.436, 5.605, 9.838], [3.704, 4.766, 5.929], [3.866, 1.414, 7.44], [3.411, 10.157, 10.648], [0.696, 7.906, 10.985], [5.513, 8.206, 5.315], [6.304, 5.095, 12.323], [8.765, 9.824, 6.248], [5.03, 0.634, 8.257], [2.208, 0.648, 5.491], [2.218, 7.409, 11.148], [6.662, 10.256, 11.434], [5.62, 7.07, 8.979], [8.635, 8.376, 11.29], [8.419, 1.573, 9.782], [8.962, 6.721, 6.439], [7.473, 6.02, 14.206], [8.94, 5.704, 7.718], [10.147, 10.12, 5.403], [3.378, 6.025, 13.396], [7.987, 1.631, 8.234], [7.657, 6.452, 5.468], [0.04, 3.918, 8.876], [5.44, 9.821, 7.365], [5.764, 9.775, 5.758], [8.961, 4.293, 8.515], [3.361, 8.609, 11.133], [7.049, 8.751, 11.239], [0.575, 1.554, 8.726], [3.611, 1.467, 5.84], [2.461, 5.691, 5.326], [6.244, 6.531, 13.29], [8.666, 0.412, 7.437], [8.658, 2.779, 10.8], [1.766, 6.825, 7.573], [0.779, 10.478, 8.92], [6.324, 6.992, 7.512], [8.284, 4.185, 10.004], [3.182, 2.472, 11.617], [6.371, 1.542, 8.307], [6.106, 6.777, 5.907], [7.738, 2.687, 12.096], [8.414, 3.063, 7.585], [5.112, 5.533, 5.504], [1.996, 10.352, 9.938], [1.471, 6.856, 5.964], [6.451, 8.093, 9.859], [10.023, 9.793, 9.636], [4.819, 0.511, 5.163], [4.378, 1.665, 18.784], [8.879, 8.308, 6.844], [3.813, 5.373, 11.978], [3.632, 4.993, 7.55], [3.628, 3.132, 5.517], [2.465, 6.261, 9.97], [10.28, 2.647, 11.127], [10.066, 9.086, 11.092], [6.416, 7.821, 12.42], [1.202, 9.896, 5.91], [1.726, 8.403, 5.43], [5.086, 4.78, 11.212], [1.096, 9.805, 7.514], [4.09, 7.516, 8.593], [7.354, 10.024, 5.431], [-0.06, 10.062, 12.32], [2.267, 2.862, 10.284], [0.747, 2.776, 9.763], [10.402, 6.494, 5.697], [4.491, 10.249, 23.033], [9.747, 10.244, 23.045], [5.637, 1.496, 23.467], [3.318, 10.533, 19.372], [1.921, 5.029, 19.79], [0.711, 3.244, 21.649], [6.076, 10.728, 16.538], [5.963, 6.748, 21.648], [5.633, 4.999, 23.462], [7.289, 6.449, 17.58], [4.487, 6.745, 23.032], [8.493, 3.244, 21.462], [5.986, 2.2, 16.335], [1.828, 1.496, 21.931], [2.327, 3.763, 17.636], [0.755, 8.551, 17.942], [9.923, 8.406, 19.529], [5.864, 5.077, 18.03], [0.714, 10.246, 21.65], [8.488, 6.748, 21.462], [2.324, 2.71, 12.94], [7.509, 10.534, 14.133], [4.453, 4.828, 19.44], [1.823, 8.495, 21.927], [2.927, 3.521, 15.728], [3.228, 3.177, 19.332], [7.34, 8.424, 19.89], [3.197, 1.501, 23.406], [8.584, 9.981, 19.283], [0.39, 8.49, 23.46], [3.238, 6.625, 19.304], [5.633, 8.496, 23.464], [4.668, 6.815, 17.89], [7.889, 1.412, 19.701], [8.451, 1.496, 23.424], [7.715, 3.966, 13.778], [4.488, 3.245, 23.035], [4.856, 9.346, 18.749], [3.236, 6.742, 21.444], [6.893, 3.278, 17.911], [1.824, 4.994, 21.928], [3.242, 10.257, 21.445], [2.058, 10.374, 13.848], [5.968, 10.249, 21.654], [8.385, 3.338, 19.293], [2.16, 10.29, 17.751], [3.194, 4.997, 23.401], [9.745, 3.242, 23.045], [0.708, 6.743, 21.645], [9.676, 5.087, 19.454], [8.448, 8.496, 23.418], [7.079, 4.996, 21.944], [0.39, 4.993, 23.463], [1.199, 8.87, 15.889], [3.241, 3.244, 21.444], [9.964, 3.124, 17.974], [3.194, 8.498, 23.396], [2.026, 1.566, 19.872], [8.546, 6.802, 19.225], [7.185, 5.039, 19.778], [9.742, 6.742, 23.044], [6.565, 8.199, 15.538], [8.447, 4.995, 23.418], [8.497, 10.254, 21.462], [0.632, 5.116, 18.04], [0.394, 1.493, 23.465], [2.245, 8.533, 19.687], [7.083, 1.497, 21.948], [9.896, 6.817, 17.504], [5.967, 3.246, 21.654], [7.078, 8.497, 21.945], [9.908, 10.192, 17.681], [1.441, 2.062, 15.606], [9.911, 2.878, 15.887], [6.386, 2.677, 14.379], [8.452, 10.096, 15.725], [6.679, 1.104, 12.735], [0.338, 9.1, 14.041], [9.607, 3.03, 13.873], [5.64, 8.686, 17.083], [7.71, 9.179, 17.621], [2.462, 10.541, 15.697], [0.557, 4.541, 16.021], [4.674, 3.193, 11.227], [8.374, 4.281, 15.704], [10.134, 10.996, 14.881], [2.239, 7.02, 12.776], [8.438, 6.648, 15.911], [3.977, 1.723, 15.687], [3.949, 9.17, 15.879], [1.887, 6.743, 17.855], [3.596, 0.869, 11.71], [8.18, 1.682, 16.26], [0.627, 1.419, 13.126], [2.827, 5.067, 14.528], [4.84, 4.012, 16.55]]}, "run_times": ["melt and quench of 2 cells with the learned potential PET-MAD, 64 runs (168 atoms): 2,465 to 4,937 s each on 4 vCPUs (AMD EPYC, Intel Xeon).", "r²SCAN relaxation, 128 runs (168 atoms): 427 to 2,432 s each on 16 vCPUs (AMD EPYC, Intel Xeon).", "HSE06 single point, 4 runs (168 atoms): 837 to 1,033 s each on 16 vCPUs (AMD EPYC)."]}